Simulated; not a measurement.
{"formula": "Rb2Fe2O(AsO4)2", "space_group": "Pnma", "property": "electric field gradients and quadrupole couplings", "method": {"name": "r²SCAN+U (U = 2.5 eV on Fe)", "program": "dft", "known_error": "In our tests on 74 crystals, none a known magnet or with a U, 83 quadrupole couplings lay typically 10% from the measured ones, but small ones can be far off, and in four salts with nearly degenerate d orbitals Fe's Mössbauer splittings were mostly 1.6 to 3 times too large."}, "notes": ["The gradients are for atoms at rest. Vzz is the tensor's principal value of largest size. A coupling is the size of eQVzz/h, for the isotope's tabulated quadrupole moment Q (Stone, IAEA, INDC(NDS)-0833, 2021). A site's number counts its element's sites in the structure's order.", "The gradients are those of the magnetic state, whose order, uneven filling of the orbitals or slight distortion can give a site a gradient or an asymmetry that the structure's symmetry forbids. Where it makes a site's atoms differ, the largest is given. An NQR line leaves out the hyperfine field of that order, which would split it.", "The remaining notes are on the crystal's structure and ground state.", "A non-collinear magnetic order, of which none was calculated, may be lower.", "In our tests on oxides, the gap in r²SCAN with a U missed measured ones by 0.5 eV on average, and was about as often too wide as too narrow.", "r²SCAN+U can choose the wrong magnetic order, or give one to a crystal that really has none."], "caution": "Some of these results are doubtful; see the notes after them.", "values": {"sites": {"Rb1": {"Vzz_1e21_V_per_m2": -3.52, "asymmetry": 0.89, "isotope": "87Rb", "quadrupole_coupling_size_MHz": 11.4, "highest_NQR_line_MHz": 6.38}, "Rb2": {"Vzz_1e21_V_per_m2": -4.07, "asymmetry": 0.57, "isotope": "87Rb", "quadrupole_coupling_size_MHz": 13.1, "highest_NQR_line_MHz": 6.91}, "Fe1": {"Vzz_1e21_V_per_m2": -7.99, "asymmetry": 0.39}, "Fe2": {"Vzz_1e21_V_per_m2": -9.0, "asymmetry": 0.59}, "As1": {"Vzz_1e21_V_per_m2": -6.47, "asymmetry": 0.48, "Vzz_axis": "towards a neighbouring O", "isotope": "75As", "quadrupole_coupling_size_MHz": 48.6, "highest_NQR_line_MHz": 25.2}, "As2": {"Vzz_1e21_V_per_m2": -9.34, "asymmetry": 0.56, "Vzz_axis": "towards a neighbouring O", "isotope": "75As", "quadrupole_coupling_size_MHz": 70.2, "highest_NQR_line_MHz": 36.9}, "O1": {"Vzz_1e21_V_per_m2": 2.24, "asymmetry": 0.78, "isotope": "17O", "quadrupole_coupling_size_MHz": 1.38, "highest_NQR_line_MHz": 0.38}, "O2": {"Vzz_1e21_V_per_m2": 13.7, "asymmetry": 0.02, "isotope": "17O", "quadrupole_coupling_size_MHz": 8.46, "highest_NQR_line_MHz": 2.54}, "O3": {"Vzz_1e21_V_per_m2": 13.5, "asymmetry": 0.04, "isotope": "17O", "quadrupole_coupling_size_MHz": 8.33, "highest_NQR_line_MHz": 2.5}, "O4": {"Vzz_1e21_V_per_m2": 12.3, "asymmetry": 0.43, "isotope": "17O", "quadrupole_coupling_size_MHz": 7.61, "highest_NQR_line_MHz": 2.21}, "O5": {"Vzz_1e21_V_per_m2": 13.1, "asymmetry": 0.2, "isotope": "17O", "quadrupole_coupling_size_MHz": 8.1, "highest_NQR_line_MHz": 2.41}, "O6": {"Vzz_1e21_V_per_m2": 13.2, "asymmetry": 0.28, "isotope": "17O", "quadrupole_coupling_size_MHz": 8.18, "highest_NQR_line_MHz": 2.42}, "O7": {"Vzz_1e21_V_per_m2": 12.4, "asymmetry": 0.4, "isotope": "17O", "quadrupole_coupling_size_MHz": 7.68, "highest_NQR_line_MHz": 2.24}}}, "structure": {"cell": {"a": 8.579, "b": 5.809, "c": 18.63}, "sites": [["Rb", "4c", -0.036, 0.25, 0.2309], ["Rb", "4c", 0.3936, 0.25, 0.8642], ["Fe", "4a", 0, 0, 0], ["Fe", "4c", 0.2844, 0.25, 0.0658], ["As", "4c", 0.176, 0.25, 0.444], ["As", "4c", 0.3204, 0.25, 0.6429], ["O", "4c", 0.0605, 0.25, 0.0626], ["O", "4c", 0.1832, 0.25, 0.355], ["O", "4c", 0.415, 0.25, 0.7199], ["O", "4c", 0.4596, 0.25, 0.5755], ["O", "4c", 0.4916, 0.25, 0.0253], ["O", "8d", 0.2036, 0.0125, 0.6342], ["O", "8d", 0.2327, 0.5104, 0.978]], "relaxed_in": "r²SCAN+U (U = 2.5 eV on Fe)", "starting_structure": "a calculated one from the Materials Project"}, "ground_state": {"method": "r²SCAN+U", "program": "dft", "energy_above_hull_meV_per_atom": 0, "magnetic_order": "antiferromagnetic"}, "notes_on_the_results": {"notes": ["By Löwdin's projections, As1's p orbital along the axis of Vzz holds 0.67 electrons, and the two across it 0.68 each on average; As2's p orbital along the axis of Vzz holds 0.67 electrons, and the two across it 0.67 each on average. These counts move charge from anions to cations, so they compare only between sites with like neighbours, and to about 0.03 electron. In our tests an imbalance of under 0.2 electron followed the gradient poorly.", "Where the asymmetry is near 1, Vzz's sign and axis say little."]}, "run_times": {"this_property": ["r²SCAN+U single point with electric field gradients (60 atoms, 48 k-points, spin-polarised): 4.2 min on 16 vCPUs (Intel Xeon).", "r²SCAN+U single point (60 atoms, 48 k-points, spin-polarised): 3.1 min on 16 vCPUs (AMD EPYC).", "Together these used 1.9 vCPU-hours."]}}